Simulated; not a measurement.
{"formula": "Rb5TaS4F2", "space_group": "Amm2", "property": "effective masses", "method": {"name": "r²SCAN+rVV10 without spin–orbit coupling or phonons, as the bare bands' conductivity masses, averaged over each edge's carriers at 300 K", "program": "The DFT code and BoltzTraP2 26.3.1", "known_error": "We have no test on bands as narrow as its holes', whose masses depend strongly on the functional, and whose real carriers often hop as small polarons, while in our tests the electrons' masses of 12 semiconductors were 8% off HSE06's."}, "notes": ["A carrier's mass is the harmonic mean over directions.", "The distance to the next band is the least at one k-point, among the states within 0.1 eV of the edge.", "Spin–orbit coupling on its heavy atoms can change the masses markedly.", "Values are capped at 50 mₑ. A heavier mass is only rough, and the interpolation's noise can make it far too light.", "Coordinates of k are in the reciprocal axes of the conventional cell.", "The remaining notes are on the crystal's structure and ground state.", "The gap in r²SCAN+rVV10 is typically 20 to 30% too narrow, by our tests."], "values": {"electron_mass_mₑ": 2.3, "electron_masses_by_direction_mₑ": {"along c": 1.4, "along b": 3.4, "along a": 3.5}, "electron_density_of_states_mass_mₑ": 2.6, "effective_density_of_conduction_states_at_300_K_per_cm3": 1e+20, "conduction_bottom_at": "zone-boundary point k = (0.5, 1, 0)", "distance_to_the_next_conduction_band_eV": 0.01, "hole_mass_mₑ": 6.9, "hole_masses_by_direction_mₑ": {"along b": 2.9, "along c": 12, "along a": "over 50"}, "hole_density_of_states_mass_mₑ": 8.4, "effective_density_of_valence_states_at_300_K_per_cm3": 6.2e+20, "valence_top_at": "zone-boundary point k = (0.5, 1, 0)", "distance_to_the_next_valence_band_eV": 0.05}, "structure": {"cell": {"a": 8.475, "b": 12.15, "c": 7.314}, "sites": [["Rb", "2a", 0, 0, 0], ["Rb", "8f", 0.2251, 0.2039, 0.3928], ["Ta", "2b", 0.5, 0, 0.8832], ["S", "4c", 0.2793, 0, 0.7039], ["S", "4e", 0.5, 0.1481, 0.0726], ["F", "4d", 0, 0.2054, 0.1263]], "relaxed_in": "r²SCAN+rVV10", "starting_structure": "a calculated one from the Alexandria database"}, "ground_state": {"method": "r²SCAN+rVV10", "program": "dft", "energy_above_hull_meV_per_atom": 67, "magnetic_order": "none"}, "notes_on_the_results": {"notes": ["Holes, whose edge lies at the zone-boundary point k = (0.5, 1, 0): 2.89 mₑ along b, 11.7 along c and 230 along a, with a harmonic mean of 6.89. Their density-of-states mass, with all bands and valleys, is 8.45 mₑ. At the edge's own wavevector, the next band lies 0.22 eV lower. Among the states within 0.1 eV of the edge, that vertical distance falls to about 0.05 eV."]}, "run_times": {"this_property": ["r²SCAN+rVV10 single point with band energies, 4 runs (12 atoms, 36 k-points): from 13 s (bands at 34 k-points) to 49 s (bands at 320 k-points) on 16 vCPUs (Intel Xeon), summing to 1.8 min.", "r²SCAN+rVV10 single point with band energies (12 atoms, 36 k-points, bands at 16 k-points): 16 s on 4 vCPUs (Intel Xeon).", "BoltzTraP2, band interpolation and Boltzmann transport (12 atoms, 6 bands, 167 irreducible k-points): 2 s on 4 vCPUs (AMD EPYC).", "Together these used 31 vCPU-minutes."]}}